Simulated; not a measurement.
{"formula": "CuB0.25Fe0.75S2", "space_group": "I-42d", "property": "random alloy", "of": {"alloy": "CuB1-xFexS2", "x": 0.75}, "method": {"name": "r²SCAN on a special quasirandom cell of 64 atoms, at 0 K and without the entropy of mixing; the gap is HSE06's without spin–orbit coupling, from that cell's highest filled level to its lowest empty one", "program": "The DFT code, and icet 4.0 for the arrangement", "known_error": "In our tests on 44 magnetic insulators of 3d metals, HSE06 missed the measured gap, mostly an edge of absorption, by 0.7 eV on average, and was usually too wide."}, "notes": ["Those differ slightly, which adds to the error of any difference between the runs, and can by itself fail a check.", "The gap is that of one small arrangement, whose outermost levels may lie on a few atoms, so it can differ in a larger cell.", "Without a U, r²SCAN's gap in a compound with moments on an open d shell can be several times too narrow, or missing.", "HSE06 can hold up the moments of an open d shell, and open a false gap in a compound that is really a metal, or make a real gap far too wide.", "r²SCAN can choose the wrong magnetic order for an end member, or give one to a crystal that really has none.", "The cell holds only 4 B atoms, so it is a rough stand-in for a random alloy.", "The distances are means over each shared site's 4 nearest atoms.", "Our list of phases has no other structure of this formula, so none was compared."], "values": {"band_gap_eV": 1.54, "mixing_energy_meV_per_atom": 14.1, "interaction_parameter_eV_per_shared_site": 0.3, "formation_energy_eV_per_atom": -0.502, "net_spin_moment_μB_per_atom": 0.0, "mean_sizes_of_spin_moments_in_atomic_spheres_μB": {"Fe": 3.33}, "density_g_per_cm3": 4.22, "volume_Å3_per_atom": 16.95, "volume_above_vegards_law_percent": 0.0, "mean_nearest_neighbour_distances_Å": {"B–S": 1.96, "Fe–S": 2.25}}, "structure": {"cell": {"a": 5.179, "c": 10.112}, "sites": [["Cu", "4a", 0, 0, 0], [{"B": 0.25, "Fe": 0.75}, "4b", 0, 0, 0.5], ["S", "8d", 0.2667, 0.25, 0.125]], "relaxed_in": "r²SCAN", "starting_structure": "one between the relaxed CuBS2 and CuFeS2, both begun in the structure of CuBS2, which is a calculated one from the Materials Project"}, "ground_state": {"method": "r²SCAN", "program": "dft", "energy_above_hull_meV_per_atom": 14}, "notes_on_the_results": {"notes": ["The cell's spins were started in the antiferromagnetic order that was found for CuFeS2. No other start was tried, so a lower state may exist, and a real alloy's spins may be disordered. The mixing energy is taken from each end member's own lowest state, which for CuBS2 has no moments.", "The search for the arrangement kept half of the Fe atoms on the sites of each direction of spin, as a random alloy has them on average.", "The structure is the supercell's average, in CuBS2's symmetry, and the atoms lie up to 0.35 Å from its sites. A learned potential took the relaxation's first steps, and DFT finished it.", "The formation energy is relative to fcc Cu, ferromagnetic bcc Fe, α-rhombohedral B and orthorhombic S₈."]}, "run_times": {"this_property": ["r²SCAN single point, 15 runs (8 atoms): from 6 s (75 k-points, spin-polarised) to 40 s (600 k-points, spin-polarised) on 4 vCPUs (AMD EPYC), summing to 4.1 min.", "r²SCAN single point, 5 runs (spin-polarised): from 14 s (16 atoms, 128 k-points, light settings) to 8.6 min (64 atoms, 48 k-points) on 16 vCPUs, summing to 9.7 min.", "r²SCAN relaxation, 2 runs (8 atoms): 6 s (75 k-points, 5 steps) and 21 s (5×5×5 k-mesh, spin-polarised, 6 steps) on 4 vCPUs (AMD EPYC).", "r²SCAN relaxation, 5 runs (spin-polarised, 5 steps): from 13 s (8 atoms, 245 k-points) to 22 min (64 atoms, 3×3×3 k-mesh) on 16 vCPUs, summing to 23 min.", "r²SCAN single point with band energies, 2 runs (8 atoms, 75 k-points): 5 s (bands at 3 k-points) and 8 s (bands at 61 k-points) on 4 vCPUs (AMD EPYC).", "r²SCAN single point with band energies, 5 runs (spin-polarised): from 13 s (8 atoms, 245 k-points, bands at 15 k-points) to 14 min (64 atoms, 48 k-points, bands at 107 k-points) on 16 vCPUs, summing to 33 min.", "The learned potential PET-OMat, first guess at the structure, which DFT may not use (8 atoms): 7 s on 4 vCPUs (Intel Xeon).", "r²SCAN single point (8 atoms, 75 k-points, spin-polarised): 15 s on 4 vCPUs (AMD EPYC).", "The learned potential PET-OMat, relaxations of the shaken end members, with the choice of their supercell (64 atoms): 18 s on 4 vCPUs (Intel Xeon).", "icet and the learned potential PET-OMat, search for a special quasirandom structure, and its relaxation to start DFT from, 2 runs (64 atoms): 29 to 47 s each on 4 vCPUs.", "HSE06 single point with band energies (64 atoms, 8 k-points, bands at 1 k-point, spin-polarised): 11 min on 32 vCPUs (Intel Xeon).", "Together these used 24 vCPU-hours.", "Its runs, timed or not, include those on its pure end members."]}}